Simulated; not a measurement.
{"formula": "Sr2AlZrS5", "space_group": "Cmc2_1", "property": "electric field gradients and quadrupole couplings", "method": {"name": "r²SCAN", "program": "dft", "known_error": "In our tests on 74 crystals, none a known magnet or with a U, 83 quadrupole couplings lay typically 10% from the measured ones, but small ones can be far off, and in four salts with nearly degenerate d orbitals Fe's Mössbauer splittings were mostly 1.6 to 3 times too large."}, "notes": ["The gradients are for atoms at rest. Vzz is the tensor's principal value of largest size. A coupling is the size of eQVzz/h, for the isotope's tabulated quadrupole moment Q (Stone, IAEA, INDC(NDS)-0833, 2021). A site's number counts its element's sites in the structure's order.", "The gradients are those of the magnetic state, whose order, uneven filling of the orbitals or slight distortion can give a site a gradient or an asymmetry that the structure's symmetry forbids. Where it makes a site's atoms differ, the largest is given. An NQR line leaves out the hyperfine field of that order, which would split it."], "caution": "Some of these results are doubtful; see the notes after them.", "structure": {"cell": {"a": 3.826, "b": 17.259, "c": 12.468}, "sites": [["Sr", "4a", 0, 0.1181, 0], ["Sr", "4a", 0, 0.1332, 0.3639], ["Al", "4a", 0, 0.4417, 0.2536], ["Zr", "4a", 0, 0.2079, 0.6559], ["S", "4a", 0, 0.0467, 0.6521], ["S", "4a", 0, 0.2937, 0.0162], ["S", "4a", 0, 0.3143, 0.3062], ["S", "4a", 0, 0.352, 0.6779], ["S", "4a", 0, 0.4981, 0.9081]], "relaxed_in": "r²SCAN", "starting_structure": "a calculated one from the Alexandria database"}, "values": {"sites": {"Sr1": {"Vzz_1e21_V_per_m2": -4.46, "asymmetry": 0.46, "isotope": "87Sr", "quadrupole_coupling_size_MHz": 32.9, "highest_NQR_line_MHz": 5.39}, "Sr2": {"Vzz_1e21_V_per_m2": 2.08, "asymmetry": 0.93, "isotope": "87Sr", "quadrupole_coupling_size_MHz": 15.4, "highest_NQR_line_MHz": 2.37}, "Al": {"Vzz_1e21_V_per_m2": -1.84, "asymmetry": 0.78, "Vzz_axis": "towards a neighbouring S", "isotope": "27Al", "quadrupole_coupling_size_MHz": 6.51, "highest_NQR_line_MHz": 1.79}, "Zr": {"Vzz_1e21_V_per_m2": -2.99, "asymmetry": 0.25, "isotope": "91Zr", "quadrupole_coupling_size_MHz": 12.7, "highest_NQR_line_MHz": 3.77}, "S1": {"Vzz_1e21_V_per_m2": 6.61, "asymmetry": 0.16, "isotope": "33S", "quadrupole_coupling_size_MHz": 11.1, "highest_NQR_line_MHz": 5.57}, "S2": {"Vzz_1e21_V_per_m2": 1.31, "asymmetry": 0.22, "isotope": "33S", "quadrupole_coupling_size_MHz": 2.19, "highest_NQR_line_MHz": 1.1}, "S3": {"Vzz_1e21_V_per_m2": 2.82, "asymmetry": 0.15, "isotope": "33S", "quadrupole_coupling_size_MHz": 4.73, "highest_NQR_line_MHz": 2.37}, "S4": {"Vzz_1e21_V_per_m2": 1.24, "asymmetry": 0.46, "isotope": "33S", "quadrupole_coupling_size_MHz": 2.08, "highest_NQR_line_MHz": 1.08}, "S5": {"Vzz_1e21_V_per_m2": 5.27, "asymmetry": 0.33, "isotope": "33S", "quadrupole_coupling_size_MHz": 8.84, "highest_NQR_line_MHz": 4.5}}}, "ground_state": {"method": "r²SCAN", "program": "dft", "energy_above_hull_meV_per_atom": 65, "magnetic_order": "ferromagnetic", "kind_of_order_is_decided_in_this_method": false}, "notes_on_the_results": {"notes": ["By Löwdin's projections, Al's p orbital along the axis of Vzz holds 0.57 electrons, and the two across it 0.54 each on average. These counts move charge from anions to cations, so they compare only between sites with like neighbours, and to about 0.03 electron. So small an imbalance says little about the gradient.", "At Sr1, Sr2, Zr, S1, S2, S3, S4 and S5, a coarser mesh of k-points may change the gradient by up to a quarter, or by 0.04 × 10²¹ V/m² where it is small.", "Where the asymmetry is near 1, Vzz's sign and axis say little.", "The remaining notes are on the crystal's structure and ground state.", "The magnetic order is undecided, since the lowest states are too close to rank with confidence. DFT often gives a metal weak moments that the real one lacks, so this one's may not be real."]}, "run_times": {"this_property": ["r²SCAN single point with electric field gradients, 2 runs (18 atoms, spin-polarised): 2.1 min (240 k-points) and 3.7 min (540 k-points) on 16 vCPUs.", "r²SCAN single point (18 atoms, 320 k-points, spin-polarised): 1.7 min on 16 vCPUs (AMD EPYC).", "Together these used 2.0 vCPU-hours."]}}